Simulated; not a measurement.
{"property": "hyperfine couplings of a paramagnetic defect, as ESR and ENDOR would see them", "host": "α-Al₂O₃", "formula": "Al2O3", "defect": "Y on a site of Al", "symbol": "Y_Al", "charge": 1, "spin_S": "1/2", "method": "Every coupling is calculated by DFT, and not measured, in the plane-wave PAW program VASP 6.6.1 (a patched build), with the tensors as in Szász, Hornos, Marsman and Gali (Phys. Rev. B 88, 075202). Each is under its method's name: the screened hybrid HSE06; DD-PBE0, an unscreened hybrid with a share of 1/ε∞ = 0.322 of exact exchange (with ε∞ from r²SCAN in our DFT code); the meta-GGA r²SCAN; or the GGA PBEsol. With less exact exchange a trapped carrier tends to spread further. The cell has 190 sites, on r²SCAN's lattice from our DFT code, with the Γ point alone, a cutoff of 400 eV and the PAW files Al_GW, O and Y_sv. The starting structure and the spin came from an earlier search over sites, shapes and spins, in r²SCAN and HSE06 in our DFT code. HSE06 relaxed it at that spin, aiming at forces under 0.05 eV/Å. Each method was then made self-consistent at that one structure and spin, from HSE06's orbitals. The contact term includes VASP's perturbative term for the core's polarisation at O, which VASP finds with a GGA's potential in every method. It leaves out the frozen core's polarisation at Al and Y. The calculation is scalar-relativistic, with no spin–orbit coupling, and so has no g shift and no orbital term. It has no vibrations either. Nuclear spins, moments and abundances are from EasySpin's table, after Stone (IAEA INDC(NDS)-0658 and 0650).", "lab_check": "For nuclei other than transition-metal guests' own, the method passed its check against 73 measured couplings of 45 centres: HSE06's median error in a coupling's size was 7%, with 65 within 30%. DD-PBE0's was 7%, r²SCAN's 10% and PBEsol's 19%. HSE06's median error in 16 measured quadrupole couplings' sizes was 8%, and 58 of 71 centres had the point group of their source's model. Signs weren't checked, and many of the measured values were read from abstracts or from others' tables. Another 8 measured centres have no finished calculation.", "known_error": "In tests in HSE06 on a few centres, the largest coupling of the atom with the most spin changed by up to 7% in a cell twice as large (5 centres, in SiC, AlN, Si₃N₄ and HfO₂), by up to 3% with a higher cutoff and finer grids (9 centres), and by under 1% when relaxed further (10). In the first two of those tests, weaker couplings changed by up to 11% and 6%. All of those were at the Γ point. For five more centres in smaller cells of InGaZnO₄, In₂O₃ and ZnO, three of them at a mean-value point, the higher cutoff and finer grids changed none by over 4%. In narrower gaps the spin reaches further, and the errors are larger: for Se⁺ in Si, in PBEsol, 512 sites on a mesh changed the nearest Si's coupling by about 20%, and a weaker one by over a factor of two. Each PAW file was tested on a few small radicals or free ions, against all-electron X2C in PySCF in the same functional, with the coupling's operator by our own code. Each isotope below has VASP's error in a for the worst test with s-like spin, and for the worst with pure p or d spin, whose a comes from polarisation alone, where there was such a test. Those errors are percentages of the all-electron HSE06 value, and a positive one lies on the side away from zero. With p or d spin, much of r²SCAN's and PBEsol's difference from HSE06 in a is this error in the core's treatment, so b and the atoms' spins compare the functionals more fairly. The field gradients weren't tested in that way. Quadrupole couplings of B, Zn, Ga, Ge and In may be somewhat off. Searching 61 defects again, with three times the random moves, found a lower state at 7 of their 183 stable charges (4%).", "definitions": "Couplings are for H = S·A·I, with the state's whole spin S, and include the sign of the isotope's magnetic moment. The isotropic part a is the contact term. The axial part b is half of the dipolar principal value of largest size, so an axial tensor has a + 2b along its axis and a − b across it. At g = 2, 28.0 MHz splits a line by 1 mT. Vzz is the electric field gradient's principal value of largest size, and η is |Vxx − Vyy|/|Vzz|. In the methods other than HSE06, b and Vzz are from the principal values whose axes lie nearest to HSE06's. An atom's spin is the net spin, in electrons, of all the space that is nearer to it than to any other atom, so a vacancy's is shared among its neighbours. The parts by angular momentum are those within its PAW sphere, which misses much of a diffuse orbital and can take in some of a neighbour's. Places are in Å from the defect's middle. They and the axes are in the Cartesian frame of the primitive cell below. A small v is a vacancy.", "notes": ["The quadrupole coupling of Al may be somewhat too small, through its PAW file."], "structure_in_HSE06": {"in_words": "One Y lies 0.34 Å from a 6-fold site of Al, with 8 O at 2.06 to 3.07 Å.", "atoms_as_element_x_y_z_spin": ["Y 0.00 0.00 0.00 0.01", "O -1.99 0.04 -0.54 0.00", "O 0.84 -1.81 -0.55 0.00", "O 1.21 1.67 -0.57 0.19", "O -0.82 1.24 1.70 0.00", "O 1.49 -0.02 1.71 0.00", "O -0.76 -1.38 1.69 0.01", "O 3.19 2.69 -0.34 0.65"]}, "spin_on_all_atoms_by_element": {"HSE06": {"Al": -0.02, "O": 1.01, "Y": 0.01}, "DD-PBE0": {"Al": -0.02, "O": 1.02, "Y": 0.01}, "r²SCAN": {"Al": -0.02, "O": 1.01, "Y": 0.01}, "PBEsol": {"Al": -0.01, "O": 1.0, "Y": 0.01}}, "isotopes": {"⁸⁹Y": {"I": "1/2", "γ/2π_MHz/T": -2.095, "natural_abundance_percent": 100.0, "tests_on_radicals": {"with pure d spin": "none", "with s-like spin": {"all_electron_a_in_HSE06_MHz": -782, "VASP's_error_percent": {"HSE06": 3, "r²SCAN": 4, "PBEsol": 3}}, "VASP's_error_in_b_in_HSE06_percent": 8}}, "¹⁷O": {"I": "5/2", "γ/2π_MHz/T": -5.774, "Q_barn": -0.0256, "natural_abundance_percent": 0.038, "tests_on_radicals": {"with s-like spin": {"all_electron_a_in_HSE06_MHz": -275, "VASP's_error_percent": {"HSE06": 3, "r²SCAN": 15, "PBEsol": 6}}, "with pure p spin": {"all_electron_a_in_HSE06_MHz": -58.8, "VASP's_error_percent": {"HSE06": 5, "r²SCAN": 69, "PBEsol": 19}}, "VASP's_error_in_b_in_HSE06_percent": 2}}, "²⁷Al": {"I": "5/2", "γ/2π_MHz/T": 11.103, "Q_barn": 0.1466, "natural_abundance_percent": 100.0, "tests_on_radicals": {"with s-like spin": {"all_electron_a_in_HSE06_MHz": 640, "VASP's_error_percent": {"HSE06": -1, "r²SCAN": -5, "PBEsol": 0}}, "with pure p spin": {"all_electron_a_in_HSE06_MHz": -118, "VASP's_error_percent": {"HSE06": 4, "r²SCAN": 11, "PBEsol": -4}}, "VASP's_error_in_b_in_HSE06_percent": 0}}}, "about_the_shells": "No symmetry was imposed on the runs. The approximate point group has those of the crystal's operations that keep the nearby atoms within 0.07 Å (0.2 Å in a flexible network, if its bonds match), and the main spins and their couplings within 15%, in HSE06 or on a mesh if one was run. Spins and tensors are averaged over it, since the supercell and its k-point often have less symmetry than the defect. Where they split like nuclei by more than that, the group found is too low. A shell is the nuclei of one element that lie about as far from the defect's middle and whose principal values match within about 5% of the largest, by symmetry or by chance. Its values are their mean, and its place, neighbours and axis are those of one of them. Only the defect's own atoms, those with the most spin and the most strongly coupled are given, and none that lies nearly as close to the defect's image in the next cell. The values are for one frozen structure, whose spin can be gathered on fewer atoms than ESR finds. A real centre that hops or tunnels between like distortions shows their average, and one on another of the host's sites may differ.", "approximate_point_group": "C1", "shells": [{"nucleus": "⁸⁹Y", "count": 1, "role": "the defect's own", "place_Å": "0.00 0.00 0.00", "from_the_nearest_atom_with_the_most_spin_Å": 4.19, "neighbours": "8 O at 2.06 to 3.07 Å", "spin_on_each_atom": {"HSE06": 0.007, "DD-PBE0": 0.006, "r²SCAN": 0.007, "PBEsol": 0.009}, "spin_in_its_sphere_in_HSE06": {"s": 0.001, "p": 0.013, "d": 0.007, "f": 0.003}, "isotropic_a_MHz": {"HSE06": -8.29, "DD-PBE0": -8.48, "r²SCAN": -7.07, "PBEsol": -3.37}, "axial_b_MHz": {"HSE06": -2.99, "DD-PBE0": -2.6, "r²SCAN": -3.81, "PBEsol": -4.35}, "principal_values_in_HSE06_MHz": [-14.3, -5.31, -5.27], "axis_of_b_in_HSE06": "0.46 0.83 -0.32"}, {"nucleus": "¹⁷O", "count": 1, "role": "the one with the most spin in HSE06", "place_Å": "3.19 2.69 -0.34", "neighbours": "3 Al at 1.88 to 1.99 Å", "spin_on_each_atom": {"HSE06": 0.651, "DD-PBE0": 0.699, "r²SCAN": 0.547, "PBEsol": 0.453}, "spin_in_its_sphere_in_HSE06": {"s": 0.01, "p": 0.55}, "isotropic_a_MHz": {"HSE06": -44.2, "DD-PBE0": -50.1, "r²SCAN": -72.2, "PBEsol": -21.3}, "core's_part_of_a_in_HSE06_MHz": 88.4, "axial_b_MHz": {"HSE06": -105, "DD-PBE0": -112, "r²SCAN": -89.1, "PBEsol": -71.8}, "principal_values_in_HSE06_MHz": [-254, 60.7, 60.5], "axis_of_b_in_HSE06": "0.75 0.36 0.55", "quadrupole_coupling_eQVzz/h_MHz": {"HSE06": -11.2, "DD-PBE0": -12.2, "r²SCAN": -8.93, "PBEsol": -6.77}, "η_in_HSE06": 0.27}, {"nucleus": "¹⁷O", "count": 1, "place_Å": "1.21 1.67 -0.57", "from_the_nearest_atom_with_the_most_spin_Å": 2.25, "neighbours": "3 Al at 1.86 to 1.95 Å and 1 Y at 2.14 Å", "spin_on_each_atom": {"HSE06": 0.195, "DD-PBE0": 0.182, "r²SCAN": 0.202, "PBEsol": 0.195}, "spin_in_its_sphere_in_HSE06": {"s": 0.007, "p": 0.172}, "isotropic_a_MHz": {"HSE06": -42.8, "DD-PBE0": -45.9, "r²SCAN": -47.0, "PBEsol": -28.7}, "core's_part_of_a_in_HSE06_MHz": 27.9, "axial_b_MHz": {"HSE06": -33.8, "DD-PBE0": -31.9, "r²SCAN": -34.4, "PBEsol": -31.8}, "principal_values_in_HSE06_MHz": [-110, -9.22, -8.94], "axis_of_b_in_HSE06": "0.79 0.61 0.03", "quadrupole_coupling_eQVzz/h_MHz": {"HSE06": -2.93, "DD-PBE0": -2.86, "r²SCAN": -2.69, "PBEsol": -2.32}, "η_in_HSE06": 0.56}, {"nucleus": "¹⁷O", "count": 1, "place_Å": "3.80 4.06 1.65", "from_the_nearest_atom_with_the_most_spin_Å": 2.49, "neighbours": "4 Al at 1.87 to 2.01 Å", "spin_on_each_atom": {"HSE06": 0.087, "DD-PBE0": 0.074, "r²SCAN": 0.108, "PBEsol": 0.113}, "spin_in_its_sphere_in_HSE06": {"s": 0.002, "p": 0.078}, "isotropic_a_MHz": {"HSE06": -11.8, "DD-PBE0": -12.7, "r²SCAN": -15.9, "PBEsol": -6.92}, "core's_part_of_a_in_HSE06_MHz": 12.8, "axial_b_MHz": {"HSE06": -15.5, "DD-PBE0": -13.6, "r²SCAN": -18.5, "PBEsol": -18.3}, "principal_values_in_HSE06_MHz": [-42.8, 3.72, 3.66], "axis_of_b_in_HSE06": "0.20 0.61 0.76", "quadrupole_coupling_eQVzz/h_MHz": {"HSE06": 1.17, "DD-PBE0": 1.33, "r²SCAN": 0.99, "PBEsol": 1.06}, "η_in_HSE06": 0.92}, {"nucleus": "²⁷Al", "count": 1, "place_Å": "2.30 4.16 0.40", "from_the_nearest_atom_with_the_most_spin_Å": 1.88, "neighbours": "6 O at 1.84 to 1.98 Å", "spin_on_each_atom": {"HSE06": -0.007, "DD-PBE0": -0.007, "r²SCAN": -0.006, "PBEsol": -0.004}, "spin_in_its_sphere_in_HSE06": {"s": -0.002, "p": -0.004, "d": -0.001}, "isotropic_a_MHz": {"HSE06": -17.6, "DD-PBE0": -18.5, "r²SCAN": -15.5, "PBEsol": -12.4}, "axial_b_MHz": {"HSE06": 0.89, "DD-PBE0": 0.95, "r²SCAN": 0.62, "PBEsol": 0.52}, "principal_values_in_HSE06_MHz": [-18.8, -18.2, -15.8], "axis_of_b_in_HSE06": "-0.37 0.83 0.43", "quadrupole_coupling_eQVzz/h_MHz": {"HSE06": -1.78, "DD-PBE0": -1.81, "r²SCAN": -1.8, "PBEsol": -2.06}, "η_in_HSE06": 0.38}, {"nucleus": "²⁷Al", "count": 1, "place_Å": "4.81 2.69 -1.41", "from_the_nearest_atom_with_the_most_spin_Å": 1.94, "neighbours": "6 O at 1.84 to 1.96 Å", "spin_on_each_atom": {"HSE06": -0.002, "DD-PBE0": -0.002, "r²SCAN": -0.002, "PBEsol": 0.0}, "spin_in_its_sphere_in_HSE06": {"s": -0.002, "p": -0.002, "d": 0.001}, "isotropic_a_MHz": {"HSE06": -15.6, "DD-PBE0": -16.1, "r²SCAN": -14.2, "PBEsol": -10.4}, "axial_b_MHz": {"HSE06": 1.65, "DD-PBE0": 1.75, "r²SCAN": 1.28, "PBEsol": 1.14}, "principal_values_in_HSE06_MHz": [-17.4, -17.2, -12.3], "axis_of_b_in_HSE06": "0.86 0.03 -0.50", "quadrupole_coupling_eQVzz/h_MHz": {"HSE06": 3.74, "DD-PBE0": 3.99, "r²SCAN": 3.07, "PBEsol": 2.71}, "η_in_HSE06": 0.6}, {"nucleus": "²⁷Al", "count": 1, "place_Å": "2.35 1.25 -1.98", "from_the_nearest_atom_with_the_most_spin_Å": 2.34, "neighbours": "5 O at 1.79 to 2.00 Å", "spin_on_each_atom": {"HSE06": -0.004, "DD-PBE0": -0.004, "r²SCAN": -0.003, "PBEsol": -0.001}, "spin_in_its_sphere_in_HSE06": {"s": -0.002, "p": -0.003}, "isotropic_a_MHz": {"HSE06": -16.4, "DD-PBE0": -18.0, "r²SCAN": -13.0, "PBEsol": -9.05}, "axial_b_MHz": {"HSE06": 0.34, "DD-PBE0": 0.37, "r²SCAN": 0.4, "PBEsol": 0.55}, "principal_values_in_HSE06_MHz": [-17.1, -16.4, -15.7], "quadrupole_coupling_eQVzz/h_MHz": {"HSE06": -6.85, "DD-PBE0": -6.92, "r²SCAN": -6.65, "PBEsol": -6.67}, "η_in_HSE06": 1.0}, {"nucleus": "¹⁷O", "count": 1, "place_Å": "5.45 4.17 -0.52", "from_the_nearest_atom_with_the_most_spin_Å": 2.71, "neighbours": "4 Al at 1.84 to 1.98 Å", "spin_on_each_atom": {"HSE06": 0.028, "DD-PBE0": 0.025, "r²SCAN": 0.034, "PBEsol": 0.037}, "spin_in_its_sphere_in_HSE06": {"s": 0.001, "p": 0.025}, "isotropic_a_MHz": {"HSE06": -3.34, "DD-PBE0": -3.82, "r²SCAN": -4.63, "PBEsol": -1.82}, "core's_part_of_a_in_HSE06_MHz": 4.15, "axial_b_MHz": {"HSE06": -5.28, "DD-PBE0": -4.88, "r²SCAN": -6.18, "PBEsol": -6.28}, "principal_values_in_HSE06_MHz": [-13.9, 1.95, 1.94], "axis_of_b_in_HSE06": "0.74 0.64 -0.21", "quadrupole_coupling_eQVzz/h_MHz": {"HSE06": 2.24, "DD-PBE0": 2.28, "r²SCAN": 2.06, "PBEsol": 2.0}, "η_in_HSE06": 0.57}], "agreement_between_methods": {"about": "Each is against HSE06. The overlap is 1 − Σ|s − s′|/Σ(|s| + |s′|) over all atoms, and is 1 where their spins are the same. The counts and the mean are over the shells above that have a principal value of 5 MHz or more in HSE06, and the mean is of the changes' sizes, in the principal value whose axis lies nearest to that of HSE06's largest.", "DD-PBE0": {"overlap_of_the_atoms'_spins": 0.95, "shells_with_the_same_sign_of_a": "8 of 8", "same_strongest_shell": true, "mean_change_in_the_largest_principal_value_percent": 5}, "r²SCAN": {"overlap_of_the_atoms'_spins": 0.9, "shells_with_the_same_sign_of_a": "8 of 8", "same_strongest_shell": true, "mean_change_in_the_largest_principal_value_percent": 12}, "PBEsol": {"overlap_of_the_atoms'_spins": 0.81, "shells_with_the_same_sign_of_a": "8 of 8", "same_strongest_shell": true, "mean_change_in_the_largest_principal_value_percent": 23}}, "host_crystal": {"space_group": "R-3c", "primitive_cell_Å": ["-4.7596 0.0000 0.0000", "2.3798 -4.1219 0.0000", "-2.3798 1.3740 4.3321"], "supercell_matrix": [[-2, -3, -1], [0, 2, -1], [3, 0, -1]], "nearest_image_Å": 12.7}, "run_times": ["a rough start in PBEsol or PBEsol+U, an HSE06 relaxation, and the couplings in HSE06 and then in the three other methods, in VASP (190 atoms): 3,192 s on 16 vCPUs (AMD EPYC)."]}